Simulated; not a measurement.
{"formula": "RbLuSiS4", "space_group": "Pnma", "property": "spin–orbit splittings at the band edges", "method": {"name": "r²SCAN with spin–orbit coupling", "program": "dft", "known_error": "In our tests on 11 semiconductors with no atom heavier than tellurium, r²SCAN's split-off energies were typically 5% under the measured ones (in Carrier and Wei, arXiv:cond-mat/0403409), while its gaps are usually too narrow, and its spin splittings have had only one test against measurement (Sakano et al., arXiv:1205.3005)."}, "notes": ["The bands, and so the gap, were made self-consistent with spin–orbit coupling, with no atom moved.", "The crystal has an inversion, which with time reversal keeps every level twofold, so no band's spins are split.", "Coordinates of k are in the reciprocal axes of the conventional cell.", "The remaining notes are on the crystal's structure and ground state.", "The gap in r²SCAN+rVV10 is typically 20 to 30% too narrow, by our tests."], "structure": {"cell": {"a": 16.811, "b": 6.57, "c": 6.234}, "sites": [["Rb", "4c", 0.2196, 0.25, 0.0161], ["Lu", "4c", 0.4764, 0.25, 0.203], ["Si", "4c", 0.4166, 0.25, 0.7042], ["S", "4c", 0.0356, 0.25, 0.8997], ["S", "4c", 0.3403, 0.25, 0.4386], ["S", "8d", 0.1011, 0.4992, 0.4156]], "relaxed_in": "r²SCAN+rVV10", "starting_structure": "a guess, made by putting other elements into another crystal's structure, and relaxing or resizing it with learned potentials"}, "values": {"r²SCAN_gap_without_the_coupling_eV": 3.04, "r²SCAN_gap_with_the_coupling_eV": 3.04, "valence_top_at": "Γ", "conduction_bottom_at": "zone-boundary point k = (0.5, 0, 0.5)", "valence_spin_splitting_meV": 0, "valence_spin_splitting_coefficient_α_eV_Å": 0, "conduction_spin_splitting_meV": 0, "conduction_spin_splitting_coefficient_α_eV_Å": 0}, "ground_state": {"method": "r²SCAN+rVV10", "program": "dft", "energy_above_hull_meV_per_atom": 12, "magnetic_order": "none"}, "notes_on_the_results": {"notes": ["Without the coupling, neither edge is a threefold level that lies clear of the other bands, so no split-off energy is given.", "The remaining notes are on the crystal's structure and ground state.", "The crystal lies 12 meV per atom above another structure of this formula, one built by analogy with a form of RbBiSiS₄, in space group P2_1/c."]}, "run_times": {"this_property": ["r²SCAN single point (28 atoms, 18 k-points): 33 s on 4 vCPUs (Intel Xeon).", "r²SCAN single point (28 atoms, 60 k-points): 14 s on 16 vCPUs (Intel Xeon).", "r²SCAN single point with band energies, 3 runs (28 atoms, 18 k-points): from 14 s (bands at 7 k-points) to 40 s (bands at 36 k-points) on 16 vCPUs (Intel Xeon), summing to 77 s.", "r²SCAN+SOC single point with band energies (28 atoms, 18 k-points, with a search for the band edges over many further k-points): 59 s on 16 vCPUs (Intel Xeon).", "Together these used 42 vCPU-minutes."]}}